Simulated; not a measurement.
{"formula": "Cu2TiV3(PO4)6", "space_group": "P1", "property": "Bader charges", "method": {"name": "r²SCAN+U (U = 1.4 eV on Ti and 1 eV on V), with Bader's analysis of the density", "program": "our DFT code", "known_error": "In our tests on over 100 crystals, our DFT code's and VASP's mean charges of an element differed by 0.01 e in the median, and by about 0.3 e at most, in perchlorates, where our DFT code's match a calculation with all the electrons."}, "notes": ["Sites are numbered by element in the order of the structure's list, and are given only where an element's atoms differ by 0.05 e or more.", "A Bader charge is not an oxidation state: in a salt it's usually smaller, and in an alloy it also counts how the atoms share the space.", "Our own script averages the atoms' charges, and gives any maximum of the density on a bond between two like atoms of a non-metal or metalloid to those atoms.", "Electrons between the atoms, as in an electride, count as an atom's unless the density has a maximum there.", "The remaining notes are on the crystal's structure and ground state.", "r²SCAN binds monovalent Cu in oxides too weakly against divalent Cu and the metal, by about 0.1 eV for each Cu atom in our test against measurement. So it makes Cu₂O unstable against CuO and Cu, though the real one is stable.", "r²SCAN+U can choose the wrong magnetic order, or give one to a crystal that really has none.", "With a U, an order of the d orbitals can distort a crystal far more than it really does."], "caution": "The crystal's structure or ground state is in some doubt; see the notes after the results.", "values": {"mean_charges_e": {"Cu": 1.14, "Ti": 2.49, "V": 2.25, "P": 3.91, "O": -1.46}, "charges_of_unlike_sites_e": {"V1": 2.23, "V2": 2.23, "V3": 2.3, "O1": -1.44, "O2": -1.46, "O3": -1.44, "O4": -1.45, "O5": -1.48, "O6": -1.46, "O7": -1.46, "O8": -1.45, "O9": -1.47, "O10": -1.47, "O11": -1.47, "O12": -1.44, "O13": -1.47, "O14": -1.46, "O15": -1.47, "O16": -1.42, "O17": -1.47, "O18": -1.46, "O19": -1.45, "O20": -1.44, "O21": -1.47, "O22": -1.45, "O23": -1.44, "O24": -1.47}, "mean_basin_volumes_Å3": {"Cu": 11.9, "Ti": 6.8, "V": 7.1, "P": 2.8, "O": 15.0}}, "structure": {"cell": {"a": 8.405, "b": 8.423, "c": 8.529, "alpha": 119.35, "beta": 90.63, "gamma": 119.42}, "sites": [["Cu", "1a", 0, 0, 0], ["Cu", "1a", 0.4938, 0.9923, 0.4972], ["Ti", "1a", 0.3605, 0.2882, 0.6526], ["V", "1a", 0.1416, 0.7189, 0.8659], ["V", "1a", 0.6438, 0.7188, 0.3664], ["V", "1a", 0.8584, 0.2843, 0.1514], ["P", "1a", 0.0461, 0.7895, 0.544], ["P", "1a", 0.2475, 0.4946, 0.047], ["P", "1a", 0.4602, 0.2092, 0.2568], ["P", "1a", 0.5433, 0.7956, 0.7583], ["P", "1a", 0.7551, 0.5101, 0.9728], ["P", "1a", 0.9539, 0.2137, 0.4713], ["O", "1a", 0.006, 0.5681, 0.3841], ["O", "1a", 0.0643, 0.8215, 0.7381], ["O", "1a", 0.0814, 0.3125, 0.0619], ["O", "1a", 0.1189, 0.194, 0.5134], ["O", "1a", 0.1883, 0.6184, 0.0089], ["O", "1a", 0.244, 0.97, 0.5593], ["O", "1a", 0.2651, 0.0303, 0.0929], ["O", "1a", 0.3068, 0.3724, 0.884], ["O", "1a", 0.3823, 0.8167, 0.8192], ["O", "1a", 0.411, 0.6661, 0.2393], ["O", "1a", 0.4477, 0.1788, 0.4221], ["O", "1a", 0.4998, 0.5697, 0.6964], ["O", "1a", 0.5023, 0.4322, 0.3207], ["O", "1a", 0.5602, 0.8246, 0.5933], ["O", "1a", 0.5898, 0.3345, 0.7803], ["O", "1a", 0.6219, 0.1854, 0.1936], ["O", "1a", 0.6938, 0.6304, 0.131], ["O", "1a", 0.7382, 0.9717, 0.9238], ["O", "1a", 0.7573, 0.0284, 0.4509], ["O", "1a", 0.8173, 0.3858, 0.0105], ["O", "1a", 0.8872, 0.8162, 0.5064], ["O", "1a", 0.9195, 0.6887, 0.9538], ["O", "1a", 0.9397, 0.1856, 0.2784], ["O", "1a", 0.9918, 0.4319, 0.6311]], "relaxed_in": "r²SCAN+U (U = 1.4 eV on Ti and 1 eV on V)", "starting_structure": "a calculated one from the Materials Project"}, "ground_state": {"method": "r²SCAN+U", "program": "our DFT code", "energy_above_hull_meV_per_atom": 26, "magnetic_order": "ferrimagnetic"}, "notes_on_the_results": {"notes": ["The remaining notes are on the crystal's structure and ground state.", "The crystal's relaxation began in space group R3 with 36 atoms in the primitive cell, and didn't keep that symmetry.", "The crystal comes out as a metal with its U, which suits insulators: a U favours moments, and an order of charges or orbitals that would open a gap can be missed."]}, "run_times": {"this_property": ["Our DFT code, r²SCAN+U single point with Bader charges, with its SCF unconverged (36 atoms, 6×6×6 k-mesh, spin-polarised): 23 min on 16 vCPUs (AMD EPYC).", "Our DFT code, r²SCAN+U single point with Bader charges (36 atoms, 6×6×6 k-mesh, spin-polarised): 24 min on 32 vCPUs (Intel Xeon).", "Together these used 19 vCPU-hours."]}}